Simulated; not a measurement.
{"formula": "HfIr3B4", "space_group": "P6_3/m", "property": "Seebeck coefficient against doping and temperature", "of": {"carriers": "electrons"}, "method": {"name": "Boltzmann equation at a constant relaxation time, on r²SCAN's bands with spin–orbit coupling", "program": "The DFT code and BoltzTraP2 26.3.1", "known_error": "In our tests on six undoped semimetals at 300 K, it had the wrong sign in four, and missed the measured coefficients by 9 to 177 μV/K. In later tests with the DFT code on ScAs and WSi₂, whose bands overlap by over 1 eV, it had the right signs, and missed their small coefficients by up to 7 μV/K. Our only test on a doped crystal whose bands overlap by over 0.1 eV in r²SCAN was Cu₃SbSe₄, which is really a semiconductor, and there it missed measured coefficients by up to 340 μV/K."}, "notes": ["Each mass is that of one parabolic band with as many electrons and the same conductivity or Seebeck coefficient. Those are of the electrons alone, and count the undoped crystal's own among them.", "The values without an axis are for grains of all orientations side by side.", "While one sign of carrier conducts, the coefficient depends on how the relaxation time changes with energy, and not on its length. The second set of values has scattering in proportion to the density of states, which in doped crystals missed measurements by more, nearly always falling short, and sometimes had the wrong sign. Among undoped semimetals it had the measured sign in CoSi, NbP, NbAs, TaAs and ScAs, but on r²SCAN's bands not in Fe₂VAl.", "Doping only moves the Fermi level in the static crystal's bands, which is crude at 10²¹ per cm³. Phonon drag and polarons are left out, and whether the crystal can be so doped or so heated isn't calculated."], "caution": "Some of these results are doubtful; see the notes after them.", "structure": {"cell": {"a": 7.577, "c": 3.509}, "sites": [["Hf", "2c", "1/3", "2/3", 0.25], ["Ir", "6h", 0.3325, 0.0762, 0.25], ["B", "2b", 0, 0, 0], ["B", "6h", 0.4483, 0.3976, 0.25]], "relaxed_in": "r²SCAN", "starting_structure": "a calculated one from the Materials Project"}, "values": {"net_doping_per_cm3": [1e+18, 1e+19, 1e+20, 1e+21], "seebeck_coefficient_microvolt_per_K": {"300 K": [0, 0, 1, 9], "600 K": [2, 2, 2, 11], "900 K": [0, 0, 1, 8]}, "seebeck_coefficient_with_scattering_by_density_of_states_microvolt_per_K": {"300 K": [26, 26, 27, 33], "600 K": [32, 32, 32, 35], "900 K": [30, 30, 30, 33]}, "seebeck_coefficient_by_axis_microvolt_per_K": {"a": {"300 K": [-10, -10, -9, 0], "600 K": [-14, -14, -13, -3], "900 K": [-18, -18, -17, -8]}, "c": {"300 K": [8, 8, 9, 17], "600 K": [12, 12, 13, 20], "900 K": [11, 12, 12, 20]}}, "conductivity_over_relaxation_time_1e18_per_ohm_m_s": {"300 K": [160, 160, 160, 160], "600 K": [150, 150, 150, 150], "900 K": [140, 140, 140, 140]}, "conductivity_over_relaxation_time_by_axis_1e18_per_ohm_m_s": {"a": {"300 K": [97, 97, 97, 100], "600 K": [88, 88, 88, 90], "900 K": [81, 81, 81, 83]}, "c": {"300 K": [290, 290, 280, 270], "600 K": [270, 270, 270, 260], "900 K": [250, 250, 250, 240]}}, "undoped_seebeck_coefficient_microvolt_per_K": {"300 K": 0, "600 K": 2, "900 K": 0}, "undoped_seebeck_coefficient_with_scattering_by_density_of_states_microvolt_per_K": {"300 K": 26, "600 K": 32, "900 K": 30}, "undoped_seebeck_coefficient_by_axis_microvolt_per_K": {"a": {"300 K": -10, "600 K": -14, "900 K": -18}, "c": {"300 K": 8, "600 K": 12, "900 K": 11}}, "undoped_conductivity_over_relaxation_time_1e18_per_ohm_m_s": {"300 K": 160, "600 K": 150, "900 K": 140}, "undoped_conductivity_over_relaxation_time_by_axis_1e18_per_ohm_m_s": {"a": {"300 K": 97, "600 K": 88, "900 K": 81}, "c": {"300 K": 290, "600 K": 270, "900 K": 250}}, "undoped_carriers_of_each_sign_per_cm3": {"300 K": 2.3e+21, "600 K": 2.4e+21, "900 K": 2.5e+21}, "fermi_level_above_the_conduction_band_bottom_eV": {"300 K": [0.36, 0.36, 0.36, 0.39], "600 K": [0.35, 0.35, 0.35, 0.39], "900 K": [0.34, 0.34, 0.34, 0.38]}, "conductivity_mass_in_electron_masses": {"300 K": [0.85, 0.85, 0.86, 0.93], "600 K": [0.94, 0.94, 0.95, 1.0], "900 K": [1.1, 1.1, 1.1, 1.2]}, "seebeck_mass_in_electron_masses": {"300 K": [1.6, 1.6, 1.6, 1.4], "600 K": [1.4, 1.4, 1.4, 1.2], "900 K": [1.3, 1.3, 1.3, 1.2]}, "overlap_of_these_bands_eV": 0.69}, "ground_state": {"method": "r²SCAN", "program": "dft", "energy_above_hull_meV_per_atom": 20, "magnetic_order": "none"}, "notes_on_the_results": {"notes": ["The undoped crystal's own electrons and holes change the coefficient by 10 μV/K or more up to 10²¹ per cm³ at 300 K, up to 10²¹ at 600 K and up to 10²¹ at 900 K, and the second set's often at heavier doping and lower temperature too. Those values, of which some even have their sign reversed, hang on the overlap, and on giving electrons and holes the same relaxation time. r²SCAN can close a real gap. HSE06 gives these bands no gap.", "The bands have an overlap of 0.69 eV, against an overlap of 0.82 eV without spin–orbit coupling. A narrow gap or an overlap can change much with the method, and these results with it.", "Within 0.3 eV of their bottom, the conduction bands have minima at a point near k = (0.08, 0.05, 0) (one valley), at L (3 valleys, 0.04 eV higher) and at a point near k = (0.33, 0.33, 0.1) (4 valleys, 0.19 eV higher). Here k is in the reciprocal axes of the conventional cell. Valleys with a barrier of under 15 meV between them count as one.", "BoltzTraP2 interpolated the bands from 686 k-points that symmetry leaves distinct, and misses further points in and around the overlap by about 2 meV.", "If the real crystal has a gap, even HSE06 may leave it too narrow or closed, since the structure was relaxed without one, which can move the bonds that set it.", "The undoped values hang on the overlap, and the coefficient above all on the assumption that electrons and holes have the same relaxation time.", "No doping that was calculated gives the coefficient the carriers' own sign, so they have no power factor."]}, "run_times": {"this_property": ["r²SCAN+SOC single point with band energies, 6 runs (16 atoms, 432 k-points): from 33 s (bands at 30 k-points) to 78 s (bands at 130 k-points) on 16 vCPUs (AMD EPYC), summing to 5.9 min.", "BoltzTraP2, band interpolation and Boltzmann transport (16 atoms, 11 bands, 686 irreducible k-points): 43 s on 4 vCPUs (AMD EPYC).", "BoltzTraP2, band interpolation and search for valleys (16 atoms, 11 bands, 686 irreducible k-points): 32 s on 4 vCPUs (AMD EPYC).", "Together these used 99 vCPU-minutes."]}}